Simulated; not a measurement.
{"title": "AlCH₃(g) → AlCH₃*, on AlN(10-10)", "sort": "adsorption of a growth species", "process": "epitaxy on AlN from the vapour, or its doping, pretreatment or contamination", "equation": "AlCH₃(g) → AlCH₃*", "surface": "AlN(10-10): the unreconstructed m-plane. It is clean. In the equation, * marks a group on the surface.", "molecules": ["monomethylaluminium"], "series": [{"series": "adsorption of a growth species, as the reaction changes (crystal: AlN; face: (10-10); cover: none)", "what_changes": "the reaction", "here": "AlCH₃(g) → AlCH₃*"}, {"series": "adsorption of a growth species, as the crystal changes (reaction: AlCH₃(g) → AlCH₃*; face: (10-10); cover: none)", "what_changes": "the crystal", "here": "AlN"}, {"series": "adsorption of a growth species, as the face changes (reaction: AlCH₃(g) → AlCH₃*; crystal: AlN; cover: none)", "what_changes": "the face", "here": "(10-10)"}], "method": {"slab": "The slab has 6 atomic layers, and was built at the bulk's r²SCAN+rVV10 lattice constants. Its lowest two layers are held, as is the underside's ending of H. The top's reconstruction and cover were chosen, and weren't tested against others. For this record DFT relaxed all but the 48 held atoms of the slab's 112 (Al₄₈N₄₈H₁₆), in a periodic cell of 12.42 by 9.95 Å at 90° (1.23 nm²) that is 25 Å high.", "dft": "Plane-wave PAW DFT in our DFT code, with a cutoff of 510 eV (around which the plane waves fade out), a 2×2 mesh of k-points shifted from Γ by 0.5 and 0.5 of a step, Gaussian smearing of 0.02 eV and a dipole correction. Each gas is one molecule in a box, at the same cutoff. Structures were converged on r²SCAN+rVV10's own forces, to 0.03 eV/Å unless a doubt says otherwise, by our optimiser, in which a learned potential only chooses the next point. Each energy is then a single point with a search for lower electronic states, magnetic ones included. The values in HSE06-D3(BJ), rev-vdW-DF2, RPBE and ωB97M-V are such single points on r²SCAN+rVV10's structures, and not those methods' own minima or saddles. RPBE has no dispersion term, so can put a state that dispersion binds, as it does a large adsorbed molecule, far too high.", "search": "Where a state's sites or forms were searched, that was done with the potential PET-MAD (PET-MAD-S 1.6, learned from r²SCAN without spin), with D3(BJ) added. DFT relaxed the lowest few, and its lowest is given, passing over any that were seen to have split or swapped atoms. A lower form may exist."}, "known_errors": ["This sort of step hasn't been checked against measurements. Where 17 of our saddles' energies from the gas were set against experiments, mostly for small molecules on silicon and metals, r²SCAN+rVV10 was off by 0.38 eV on average (70% of their mean size), and too low in 16. On the same structures the error was 0.30 eV (55%) in rev-vdW-DF2, 0.28 eV (51%) in RPBE.", "On our structures, mostly of non-metals, VASP's single points repeated 133 of r²SCAN+rVV10's barriers to 0.008 eV on average (1% of their mean size), and 159 reaction energies to 0.012 eV (1%). A finer k-mesh moved such values by under 0.01 eV on average (under 1%), and by 0.17 eV at most.", "Energies are electronic ones, extrapolated to no smearing, with no zero-point, thermal or entropy terms and no spin–orbit coupling. They hold for this slab and coverage, and the slab's size wasn't varied for this case."], "values": [{"quantity": "adsorption energy", "definition": "The energy with the molecule in the lowest place that was found, less that of the surface and the molecule apart, so it's negative where it binds. No path from the gas was calculated.", "eV": {"r²SCAN+rVV10": -3.13, "HSE06-D3(BJ)": -3.16, "rev-vdW-DF2": -2.75, "RPBE": -2.36, "ωB97M-V": -2.67}, "agreement": "The slab's 4 methods with dispersion agree on the sign, and span 0.49 eV, or 16% of r²SCAN+rVV10's value. RPBE, without dispersion, has the same sign as r²SCAN+rVV10."}], "states": {"about": "All of these are r²SCAN+rVV10's, unless a key names another method. An atom's number is its place in the cell, and a bonded neighbour is any atom within about 1.3 times the sum of the covalent radii, which at a saddle can be a mere contact. A slab's gap and edges are those of the whole thin slab at its k-points, surface states and underside included, so they aren't the material's own. Those points omit Γ, so they can overstate even the slab's gap, and serve only to compare states. Where a molecule has no bound empty level, its LUMO is a state of its box. The dipole is the whole cell's, and is positive where its positive end is on top.", "each": [{"state": "the surface", "formula": "Al₄₈N₄₈H₁₆", "forms_relaxed_by_dft": 1, "gap_eV": {"r²SCAN+rVV10": 3.45, "HSE06-D3(BJ)": 4.18}, "band_edges_from_the_vacuum_eV": {"r²SCAN+rVV10": {"highest_filled": -5.82, "lowest_empty": -2.37}, "HSE06-D3(BJ)": {"highest_filled": -6.3, "lowest_empty": -2.12}}, "dipole_e_Å": 0.98}, {"state": "AlCH₃ in the gas", "formula": "AlCH₃", "bonded_neighbours_Å": {"Al1": "C2 1.98", "C2": "H4 1.10, H3 1.10, H5 1.10, Al1 1.98"}, "bader_charges_e": {"Al1": 0.81, "C2": -0.78}, "homo_lumo_gap_eV": {"r²SCAN+rVV10": 2.89, "HSE06-D3(BJ)": 3.46}}, {"state": "AlCH₃ on the surface", "formula": "Al₄₉CH₁₉N₄₈", "forms_relaxed_by_dft": 3, "bonded_neighbours_Å": {"Al113": "C114 1.96, N6 2.02, N7 2.02", "C114": "H115 1.09, H117 1.09, H116 1.10, Al113 1.96"}, "bader_charges_e": {"Al113": 1.5, "C114": -0.73}, "gap_eV": {"r²SCAN+rVV10": 1.96, "HSE06-D3(BJ)": 2.44}, "band_edges_from_the_vacuum_eV": {"r²SCAN+rVV10": {"highest_filled": -4.54, "lowest_empty": -2.58}, "HSE06-D3(BJ)": {"highest_filled": -4.77, "lowest_empty": -2.33}}, "dipole_e_Å": 0.82, "positions_Å": "N6 4.78 4.35 13.77; N7 7.63 4.35 13.77; Al113 6.21 4.14 15.19; C114 6.19 5.51 16.58; H115 7.00 5.39 17.31; H116 6.30 6.52 16.16; H117 5.25 5.51 17.15"}]}, "run_times": ["relaxations with the learned potential PET-MAD and D3(BJ) (117 atoms): 86 s on 8 vCPUs (Intel Xeon).", "r²SCAN+rVV10 relaxation in our DFT code, with the learned potential PET-MAD choosing the steps, 4 runs (112 to 117 atoms): 65 to 146 s each on 16 vCPUs (AMD EPYC, Intel Xeon).", "r²SCAN+rVV10 single point in our DFT code, with a search for lower electronic states, 4 runs (112 to 117 atoms): 98 to 273 s each on 16 vCPUs (AMD EPYC, Intel Xeon).", "rev-vdW-DF2 single point in our DFT code, with a search for lower electronic states, 2 runs (112 to 117 atoms): 62 to 81 s each on 16 vCPUs (AMD EPYC, Intel Xeon).", "RPBE single point in our DFT code, with a search for lower electronic states, 2 runs (112 to 117 atoms): 56 to 85 s each on 16 vCPUs (AMD EPYC).", "HSE06-D3(BJ) single point in our DFT code, with a search for lower electronic states (112 atoms): 21 s on one H200.", "ωB97M-V single point in our DFT code, with a search for lower electronic states (112 atoms): 47 s on one H200.", "r²SCAN+rVV10 relaxation of a molecule in our DFT code, with the learned potential PET-MAD choosing the steps (5 atoms): 15 s on 8 vCPUs (AMD EPYC).", "r²SCAN+rVV10 single point of a molecule in our DFT code, with a search for lower electronic states (5 atoms): 24 s on 8 vCPUs (AMD EPYC).", "rev-vdW-DF2 single point of a molecule in our DFT code, with a search for lower electronic states (5 atoms): 20 s on 8 vCPUs (Intel Xeon).", "RPBE single point of a molecule in our DFT code, with a search for lower electronic states (5 atoms): 14 s on 8 vCPUs (Intel Xeon).", "HSE06-D3(BJ) single point of a molecule in our DFT code, with a search for lower electronic states (5 atoms): 15 s on 8 vCPUs (Intel Xeon).", "ωB97M-V single point of a molecule in our DFT code, with a search for lower electronic states (5 atoms): 54 s on 8 vCPUs (Intel Xeon).", "HSE06-D3(BJ) single point in our DFT code, with a search for lower electronic states (117 atoms): 17 s on one H100.", "ωB97M-V single point in our DFT code, with a search for lower electronic states (117 atoms): 51 s on one H100."]}